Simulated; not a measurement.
{"formula": "Ta4Zn3", "space_group": "P6/mmm", "property": "electric field gradients and quadrupole couplings", "method": {"name": "r²SCAN", "program": "dft", "known_error": "In our tests on 74 crystals, 83 quadrupole couplings of various elements lay typically 10% from the measured ones, and within 25% four times in five, though small ones can be far off."}, "notes": ["The gradients are for atoms at rest. Vzz is the tensor's principal value of largest size. A coupling is the size of eQVzz/h, for the isotope's tabulated quadrupole moment Q (Stone, IAEA, INDC(NDS)-0833, 2021). A site's number counts its element's sites in the structure's order.", "Spin–orbit coupling is left out, which can move the gradients at and beside Ta. In our tests it moved some heavy elements' by next to nothing, and Bi's in Bi₂Se₃ by over half."], "caution": "Some of these results are doubtful; see the notes after them.", "values": {"sites": {"Ta1": {"Vzz_1e21_V_per_m2": 24.6, "asymmetry": 0.0, "isotope": "181Ta", "quadrupole_coupling_size_MHz": 1884, "highest_NQR_line_MHz": 404}, "Ta2": {"Vzz_1e21_V_per_m2": 25.2, "asymmetry": 0.0, "isotope": "181Ta", "quadrupole_coupling_size_MHz": 1931, "highest_NQR_line_MHz": 414}, "Zn": {"Vzz_1e21_V_per_m2": 2.5, "asymmetry": 0.04, "Vzz_axis": "at right angles to c", "isotope": "67Zn", "quadrupole_coupling_size_MHz": 7.39, "highest_NQR_line_MHz": 2.22}}}, "structure": {"cell": {"a": 5.019, "c": 5.1}, "sites": [["Ta", "2c", "1/3", "2/3", 0], ["Ta", "2e", 0, 0, 0.2392], ["Zn", "3g", 0.5, 0, 0.5]], "relaxed_in": "r²SCAN", "starting_structure": "a calculated one, made by putting other elements into a structure from the Materials Project or the Crystallography Open Database and relaxing it with the learned potential PET-OMat"}, "ground_state": {"method": "r²SCAN", "program": "dft", "energy_above_hull_meV_per_atom": 0, "magnetic_order": "none"}, "notes_on_the_results": {"notes": ["Among the atoms of Zn, Vzz lies along 3 different directions.", "At Ta1 and Ta2, a coarser mesh of k-points may change the gradient by up to a quarter, or by 0.04 × 10²¹ V/m² where it is small."]}, "run_times": {"this_property": ["r²SCAN single point with electric field gradients (7 atoms, 16×16×16 k-mesh): 8 s on 16 vCPUs (AMD EPYC).", "r²SCAN single point with electric field gradients (7 atoms, 13×13×13 k-mesh): 18 s on 4 vCPUs (AMD EPYC).", "Together these used 3.3 vCPU-minutes."]}}